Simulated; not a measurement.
{"fragment": "CH", "formula": "CH", "covered_by": "Si*, 6 in the cell, or 3.9 a nm²", "face": "NbSi₂(10-12)", "about": "Part of a network of reactions for the thermal atomic layer deposition of NbSi2 on itself. The slab was cut from the crystal at rev-vdW-DF2's lattice (a = 4.810, c = 6.607 Å), and is 7.6 Å thick, with its lowest 52% of atoms held and Si outermost. In rev-vdW-DF2 it had the lowest surface energy, by only 1 to 3%, of 24 endings of 6 low-index faces that aren't polar, each in its smallest cell, at chemical potentials midway between those of the film's equilibria with its two neighbouring solids. In rev-vdW-DF2's tests of this slab with Cl, CO and an adatom, a finer k-mesh than the energies' moved an energy of adsorption by up to 0.006 eV (0.5%), a wider cell (where the site was the same) by 0.01 eV (1.0%), and more held layers by 0.03 eV (2.5%), where the percentages are of those energies' mean size.", "method": "Plane-wave PAW DFT in our DFT code. rev-vdW-DF2 made the structures and vibrations, from starts that learned potentials proposed, and r²SCAN+rVV10, optB88-vdW and RPBE are single points on those structures. optB88-vdW is close kin to rev-vdW-DF2, so their agreement shows little. RPBE has no dispersion, so it binds large fragments too weakly, to the slab and to each other. A star marks what is adsorbed. Energies are electronic, with no zero-point energy unless they say so. PET-MAD ran with D3 dispersion. The slab is Nb27Si60, with its lowest 45 atoms held, in a cell of 1.53 nm² by 22.5 Å, with a dipole correction. Its k-mesh is 2×2 shifted for structures and 3×3 shifted for energies, which are extrapolated from a Gaussian smearing of 0.2 eV. Each energy had a search for lower electronic states. rev-vdW-DF2's also tested for a magnet, and the other methods have spin only where it found one. In a bond or a structure the slab's atoms are marked (s) and the layer's (l), and z is from the slab's highest atom under the layer alone. Atoms count as bonded within 1.22 times the sum of their covalent radii plus 0.1 Å, and hollows of different stacking aren't told apart. Wavenumbers are with the slab held still, so by the reduced mass the stretch of a bond to one of its atoms is too low, by up to about half where that atom is much the lighter. The layer is held still too, so the stretch of a heavy atom's bond to one of its light atoms can be several times too low. The layer serves as the surface. Its atoms stay near their places in the lowest arrangement found in which all touch the slab, and none of the slab's moves by over about 1.8 Å. Each energy is taken against that layer alone. Whatever the equation names is added to the whole layer. Whether such a layer would form, or last at a process's temperature, isn't tested here.", "the_layer_alone_in_rev-vdW-DF2": {"copies_by_their_bonds": {"Si to 3 Nb and 3 Si": 3, "Si to 2 Nb and 1 Si": 1, "Si to 1 Nb and 2 Si": 1, "Si to 2 Nb and 2 Si": 1}, "contacts_of_bonding_length_between_copies": {"Si–Si": 3}, "it_rebuilds_the_face": "It moves atoms of the slab by up to about 1.4 Å."}, "known_errors": ["Against 9 binding energies of H, O and small molecules on Ru, Rh and Ir, derived from measurements, the mean absolute error was 0.33 eV (29% of the mean size) in rev-vdW-DF2, 0.49 (43%) in r²SCAN+rVV10, 0.33 (29%) in optB88-vdW and 0.29 (25%) in RPBE. In rev-vdW-DF2, all of them were too strong. RPBE's error is mostly that of NH₃ and two alkanes, which it binds too weakly or not at all. In rev-vdW-DF2, 7 differences between them of over 0.2 eV (0.61 on average) were 25% off, and 100% had the right sign. So rev-vdW-DF2 missed our pass mark (0.2 eV and 25%, with differences under 50% off and 85% right in sign). Trends between faces are barely tested. No measured case had a halogen, a precursor or a large ligand, or was on Mo or a compound.", "That check is of clean faces. Among spectators only two values were checked, water's binding among O on Ru and CO's barrier to burning among O on Rh (with 0.44 of a layer, against the measured 0.5), and the mean absolute error was 0.18 eV (20% of the mean size) in rev-vdW-DF2, 0.33 (37%) in r²SCAN+rVV10, 0.18 (21%) in optB88-vdW and 0.27 (30%) in RPBE. These are too few for a pass.", "A lower arrangement may exist. A fragment that is no step's reactant has seldom had such a start.", "Of 161 random states and tops on covered faces, a search twice as long from another seed found one lower by over 0.1 eV for 29 (18%), by 1.12 eV at most, and only a higher one for 25. It found one for 1 of the 2 that had none.", "In 14 random cases with no spin in the narrower cells, VASP's r²SCAN+rVV10 gave the saddles' heights over their two ends within 0.008 eV of this program's on average (1.0% of their mean size), and 0.04 eV at worst."], "search": "The learned potential PET-MAD relaxed 32 starts, and then 16 changes to the lowest. Another learned potential relaxed the lowest again, with more starts. DFT relaxed 3 of the proposed structures.", "reaction": "CH4(g) → CH* + 1.5 H2(g)", "its_energy_eV": {"covered": {"rev-vdW-DF2": 0.87, "r²SCAN+rVV10": 1.02, "optB88-vdW": 0.85, "RPBE": 1.21, "range": "0.36 eV, 36% of their mean size (0.17 eV without RPBE)", "signs": "agree"}, "clean": {"rev-vdW-DF2": 0.73, "r²SCAN+rVV10": 0.79, "optB88-vdW": 0.71, "RPBE": 1.12}}, "rise_from_the_clean_face_eV": {"rev-vdW-DF2": 0.14, "r²SCAN+rVV10": 0.23, "optB88-vdW": 0.14, "RPBE": 0.09, "range": "0.14 eV, 93% of their mean size (0.09 eV without RPBE)", "signs": "agree"}, "in_rev-vdW-DF2": {"bonded": "C to 1 Nb and 2 Si", "bonded_on_the_clean_face": "C to 1 Nb and 2 Si", "bonds_to_the_slab_Å": {"C1–Si(s)": [1.82], "C1–Si(l)": [1.85], "C1–Nb(s)": [2.33]}, "own_bonds_Å": {"C1–H2": 1.09}, "bader_charge_e": -1.77, "bader_charges_e": {"C1": -1.85, "H2": 0.08}, "work_function_eV": {"the_layer_alone": 4.78, "with_it": 4.82}, "wavenumbers_cm-1": "350 581 634 684 830 3080", "structure_Å": "C1 0.00 0.00 0.86; H2 0.34 0.05 1.90; Nb(s) 1.46 0.20 -0.95; Si(s) -0.95 -1.33 0.07; Si(l) -1.03 1.28 0.02"}, "doubts": ["Some of these results are doubtful; see the notes after them."], "notes_on_the_results": {"doubts": ["CH* moves distant atoms of the slab or the layer by up to 0.71 Å, so its energy may include a change of the face itself.", "In rev-vdW-DF2 1 of 3 starts of CH* didn't stay as they were. The lowest of those moved an atom of the surface by 1.7 Å, 0.28 eV below the given state, which may be short-lived."]}, "run_times": ["a search for a fragment's layers with the learned potential PET-MAD (120 atoms): 4,608 s on 16 vCPUs (AMD EPYC).", "anneals by molecular dynamics, and relaxations with a learned potential, and not DFT (93 atoms): 89 s on one shared H100.", "relaxations with a learned potential, and not DFT, 2 runs (93 to 95 atoms): 1 to 5 s each on one shared H100.", "rev-vdW-DF2 relaxation of a slab in our DFT code, 8 runs (93 to 95 atoms): 47 to 155 s each on 16 vCPUs (AMD EPYC, Intel Xeon).", "rev-vdW-DF2 single point on a slab in our DFT code, with a search for lower electronic states, 4 runs (93 to 95 atoms): 47 to 347 s each on 16 vCPUs (AMD EPYC, Intel Xeon).", "a search for a fragment's poses with the learned potential PET-MAD (95 atoms): 129 s on 16 vCPUs (AMD EPYC).", "r²SCAN+rVV10 single point on a slab in our DFT code, with a search for lower electronic states, 2 runs (93 to 95 atoms): 198 to 394 s each on 16 vCPUs (Intel Xeon).", "optB88-vdW single point on a slab in our DFT code, with a search for lower electronic states, 2 runs (93 to 95 atoms): 40 to 56 s each on 16 vCPUs (AMD EPYC).", "RPBE single point on a slab in our DFT code, with a search for lower electronic states, 2 runs (93 to 95 atoms): 31 to 65 s each on 16 vCPUs (AMD EPYC, Intel Xeon).", "rev-vdW-DF2 force constants of an adsorbate by finite differences in our DFT code (95 atoms): 293 s on 16 vCPUs (Intel Xeon)."]}